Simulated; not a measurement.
{"formula": "LaYGe2", "space_group": "Pmc2_1", "property": "magnetic moments under pressure", "method": {"name": "r²SCAN, from cells of slightly less and more volume with the shape and atoms relaxed, at 0 K", "program": "dft", "known_error": "In our tests of r²SCAN on three strongly magnetic metals, the net moment's fall with pressure was within 12% of the measured one in two of them, but three times too small in YFe₂, and in 29 crystals whose d ln m/d ln V was 1 or more, another meta-GGA found no magnetic order in half, and typically differed by a factor of two in the rest."}, "caution": "Some of these results are doubtful; see the notes after them.", "values": {"log_moment_slope_with_log_volume": null, "hydrostatic_bulk_modulus_GPa": 75.1}, "structure": {"cell": {"a": 4.051, "b": 5.976, "c": 8.255}, "sites": [["La", "2a", 0, 0.132, 0], ["Y", "2b", 0.5, 0.37, 0.3612], ["Ge", "2a", 0, 0.3934, 0.6402], ["Ge", "2b", 0.5, 0.1223, 0.7173]], "relaxed_in": "r²SCAN", "starting_structure": "a calculated one from the Alexandria database"}, "ground_state": {"method": "r²SCAN", "program": "dft", "energy_above_hull_meV_per_atom": 51, "magnetic_order": "ferromagnetic", "kind_of_order_is_decided_in_this_method": false}, "notes_on_the_results": {"notes": ["With 2% less and more volume (steps of 0.02 in ln V), and the shape and atoms relaxed, in the same magnetic order, the pressure changes by +1.57 and −1.44 GPa, which is a bulk modulus of 75.1 GPa. Each 1% of volume changes a by 0.38%, b by 0.34% and c by 0.27%.", "The integral of the spin density's size, which is 0.08 μB per atom, changes by −0.28% when squeezed and by +0.95% when stretched. Those make no single slope, as where the spin state changes. The squeezed side alone gives a d ln m/d ln V of 0.14 and the stretched side 0.47, and neither counts as a result.", "The remaining notes are on the crystal's structure and ground state.", "The magnetic order is undecided, since the lowest states are too close to rank with confidence. DFT often gives a metal weak moments that the real one lacks, so this one's may not be real."]}, "run_times": {"this_property": ["r²SCAN relaxation in a fixed cell, 6 runs (8 atoms, 432 k-points, spin-polarised): from 61 s (3 steps) to 2.6 min (4 steps) on 16 vCPUs (Intel Xeon), summing to 10 min."]}}